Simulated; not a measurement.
{"formula": "VPd4Au", "space_group": "Pmmm", "property": "altermagnetism and spin splitting", "method": {"name": "r²SCAN", "program": "dft", "known_error": "Its classing of a given order agreed with a second analysis for all 137 antiferromagnets in our tests, so it is as sure as the calculated order and structure."}, "notes": ["The values leave out spin–orbit coupling.", "The remaining notes are on the crystal's structure and ground state.", "r²SCAN can give a metal moments that are too large, or that the real one lacks, and can choose the wrong order."], "values": {"is_altermagnet": false, "largest_spin_moment_within_a_sphere_μB": 1.53}, "structure": {"cell": {"a": 2.788, "b": 3.911, "c": 8.299}, "sites": [["V", "1a", 0, 0, 0], ["Pd", "2q", 0, 0, 0.3215], ["Pd", "2t", 0.5, 0.5, 0.1584], ["Au", "1h", 0.5, 0.5, 0.5]], "relaxed_in": "r²SCAN", "starting_structure": "a calculated one from the Alexandria database"}, "ground_state": {"method": "r²SCAN", "program": "dft", "energy_above_hull_meV_per_atom": 15, "magnetic_order": "antiferromagnetic"}, "notes_on_the_results": {"notes": ["In the calculated order, spins are opposed in all of the V–V pairs at 2.79 Å and in all at 3.91 Å. The real crystal's pattern can be another.", "It isn't an altermagnet, since a translation takes one spin's atoms to the other's, which makes the two spins' bands the same at every k-point. None of the orders that were searched is one."]}}